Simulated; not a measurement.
{"series": "The resistivity of foreign atoms on the W site 4b of W5Si3", "what_changes": "the foreign element", "about": "These values are gathered from the members' own records, and the series may have further members that aren't given here. A pair of members is compared in the methods that have both. The methods disagree on it if two put it in opposite orders, each by more than any stated margin, and it's otherwise too close to tell if one is within that margin. Signs are counted likewise. A percentage is null where the mean size is within the margin. Agreement between methods doesn't show that they're right.", "quantities": [{"quantity": "the added resistivity in the dilute limit, in µΩ·cm per at.%, as a mean over directions", "methods_and_checks": ["The cold residual resistivity of a lone relaxed defect, by plane-wave PAW DFT, with no spin–orbit coupling. This method passed its lab check on elemental metals. The main method differed from the measured residual resistivities of 67 solutes and vacancies, in 12 elemental metals, by 30% on average, where our limit for passing is 35%. The 6 vacancies were off by a factor of 1.6 on average (5 too high), and the 12 solutes in cobalt by a factor of 1.6 on average (11 too low). The worst was a magnetic solute, too low by a factor of 4.9 in r²SCAN, but within a quarter in three other functionals. The main method differed from 6 less certain values, among them Ru's only two, by a factor of 2.3 on average. We found no measurement for Rh, Ir or a compound."], "members": [{"member": "C bound to a vacancy on the W site 4b", "note": "The small cell's value is 22% higher, so the large one's may not have converged. Its r²SCAN energy of formation is about 0.4 eV lower than in the small cell, and so may not have converged. Spin–orbit coupling, which these values lack, raises the small cell's by 20%.", "r²SCAN": 47.5, "PBEsol": 45.0, "RPBE": 47.0, "LAK": 47.9}, {"member": "N bound to a vacancy on the W site 4b", "note": "Its r²SCAN energy of formation is about 0.3 eV lower than in the small cell, and so may not have converged. Spin–orbit coupling, which these values lack, raises the small cell's by 23%.", "r²SCAN": 58.9, "PBEsol": 56.8, "RPBE": 58.7, "LAK": 59.3}, {"member": "O bound to a vacancy on the W site 4b", "note": "Its r²SCAN energy of formation is about 0.3 eV lower than in the small cell, and so may not have converged. Spin–orbit coupling, which these values lack, raises the small cell's by 22%.", "r²SCAN": 57.8, "PBEsol": 54.9, "RPBE": 57.2, "LAK": 58.9}, {"member": "Cl bound to a vacancy on the W site 4b", "note": "Spin–orbit coupling, which these values lack, raises the small cell's by 27%.", "r²SCAN": 61.8, "PBEsol": 58.6, "RPBE": 60.5, "LAK": 64.3}], "agreement": {"margin": 0.1, "all methods": {"on_each_member's_sign": {"agree": 4, "disagree": 0}, "on_each_pair's_order": {"agree": 6, "disagree": 0}}, "PBEsol against r²SCAN": {"on_each_member's_sign": {"agree": 4, "disagree": 0}, "on_each_pair's_order": {"agree": 6, "disagree": 0}, "mean_difference": -2.67, "mean_absolute_difference_as_percent_of_the_mean_size": 4.7, "mean_absolute_difference_in_changes_between_members_as_percent_of_their_mean_size": 8.4}, "RPBE against r²SCAN": {"on_each_member's_sign": {"agree": 4, "disagree": 0}, "on_each_pair's_order": {"agree": 6, "disagree": 0}, "mean_difference": -0.65, "mean_absolute_difference_as_percent_of_the_mean_size": 1.2, "mean_absolute_difference_in_changes_between_members_as_percent_of_their_mean_size": 7.7}, "LAK against r²SCAN": {"on_each_member's_sign": {"agree": 4, "disagree": 0}, "on_each_pair's_order": {"agree": 6, "disagree": 0}, "mean_difference": 1.1, "mean_absolute_difference_as_percent_of_the_mean_size": 1.9, "mean_absolute_difference_in_changes_between_members_as_percent_of_their_mean_size": 15.9}}}]}